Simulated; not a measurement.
{"formula": "CuWO3F2", "space_group": "P2_1/m", "property": "magnetic ordering temperature, exchange couplings and magnons", "method": {"name": "r²SCAN fit to collinear orders' energies, with a classical Monte Carlo", "program": "The DFT code and UppASD 6.0.2", "known_error": "On insulators in our tests, it came within a quarter of the measured ordering temperature for 8 of 17, and was mostly too high."}, "notes": ["The couplings are from the energies of collinear orders, with the relaxed crystal held. 17 runs were made, in cells of up to 28 atoms. The k-meshes have 24 to 60 points.", "The Curie–Weiss temperature is much rougher than an ordering temperature, and can have the wrong sign where couplings compete.", "With the same couplings, quantum spins S would have mean-field and Curie–Weiss temperatures (S + 1)/S times as large as these classical ones.", "The values leave out spin–orbit coupling.", "The remaining notes are on the crystal's structure and ground state.", "r²SCAN can choose the wrong magnetic order, or give one to a crystal that really has none."], "caution": "Some of these results are doubtful; see the notes after them.", "structure": {"cell": {"a": 3.69, "b": 9.606, "c": 5.219, "beta": 106.03}, "sites": [["Cu", "2a", 0, 0, 0], ["W", "2e", 0.2136, 0.25, 0.5305], ["O", "2e", 0.7441, 0.25, 0.6144], ["O", "4f", 0.1244, 0.1094, 0.3081], ["F", "4f", 0.3414, 0.1105, 0.8558]], "relaxed_in": "r²SCAN", "starting_structure": "a calculated one from the Materials Project"}, "values": {"neel_temperature_K": null}, "ground_state": {"method": "r²SCAN", "program": "dft", "energy_above_hull_meV_per_atom": 0, "magnetic_order": "antiferromagnetic"}, "notes_on_the_results": {"notes": ["This fit gave KCuF₃ five times its measured temperature, so with spins on Cu none of the figures below is given as a value.", "They are fitted to E = −Σ J e·e over pairs of unit vectors, so a positive J favours parallel spins. There are 7 couplings, out to 7.3 Å, which take in those of longer bonds. The fit has no separate term for one bond within that reach. The fit misses the energies by 0.00 meV per spin, where those energies span 3.5 meV per spin. The spins are Cu 1.0 μB, by the orders' net moments.", "The chief couplings in meV, each with the first atom's number of such neighbours and how their spins lie: Cu–Cu +0.29 (2 at 3.69 Å, parallel), +0.49 (2 at 4.80 Å, parallel), −0.02 (2 at 5.22 Å, opposed), −0.01 (2 at 5.50 Å, opposed), 0.00 (4 at 6.06 Å, parallel), −0.48 (4 at 7.09 Å, opposed), +0.02 (4 at 7.30 Å, opposed).", "All of one atom's couplings add up to: Cu +3.45 meV. In such a sum each counts as positive where it favours this order. In the model, parallel spins lie 1.9 meV per spin above this order, with the structure held.", "In the model this order is stable against every small turn, so no spiral, canting or other order lies lower.", "In a classical Monte Carlo (UppASD) it orders at 10 K, against 13 K in mean field. The Curie–Weiss temperature is −1.2 K.", "Magnons, by UppASD's linear spin-wave theory without anisotropy: their band is 10.0 meV wide, and long waves travel at 3.3 km/s in the fastest direction and 1.1 in the slowest.", "The remaining notes are on the crystal's structure and ground state.", "Without a U, the gap in r²SCAN of a compound with moments on an open d shell can be several times too narrow."]}, "run_times": {"this_property": ["r²SCAN single point, 7 runs (spin-polarised): from 15 s (14 atoms, 60 k-points) to 40 s (28 atoms, 24 k-points) on 4 vCPUs (AMD EPYC), summing to 2.9 min.", "r²SCAN single point, 10 runs (28 atoms, 36 k-points, spin-polarised): 10 to 44 s each on 16 vCPUs, summing to 4.2 min.", "UppASD, classical Heisenberg Monte Carlo temperature scan with the model's ground state and spin waves (4 spins and 40 couplings per cell, supercells of some thousands of spins): 17 s on 16 vCPUs (Intel Xeon).", "Together these used 83 vCPU-minutes."]}}